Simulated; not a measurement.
{"step": "Ti(N(CH3)2)2Cl2* → Ti(N(CH3)2)2Cl* + Cl*", "covered_by": "Si*, 12 in the cell, or 8.8 a nm²", "face": "C54-TiSi₂(111)", "about": "Part of a network of reactions for the thermal atomic layer deposition of TiSi2 on itself. The slab was cut from the crystal at rev-vdW-DF2's lattice (a = 4.805, b = 8.267, c = 8.541 Å), and is 6.9 Å thick, with its lowest 42% of atoms held and Si outermost. In rev-vdW-DF2 it had the lowest surface energy of 26 endings of 9 low-index faces that aren't polar, each in its smallest cell, at chemical potentials midway between those of the film's equilibria with its two neighbouring solids. In rev-vdW-DF2's tests of this slab with Cl, CO and an adatom, a finer k-mesh than the energies' moved an energy of adsorption by up to 0.01 eV (1.1%), a wider cell (where the site was the same) by 0.006 eV (0.5%), and more held layers by 0.04 eV (3.5%), where the percentages are of those energies' mean size. The film is taken to be this form of the crystal, though it may grow in another, or be amorphous.", "method": "Plane-wave PAW DFT in our DFT code. rev-vdW-DF2 made the structures and vibrations, from starts that learned potentials proposed, and r²SCAN+rVV10, optB88-vdW and RPBE are single points on those structures. optB88-vdW is close kin to rev-vdW-DF2, so their agreement shows little. RPBE has no dispersion, so it binds large fragments too weakly, to the slab and to each other. A star marks what is adsorbed. Energies are electronic, with no zero-point energy unless they say so. PET-MAD ran with D3 dispersion. The slab is Ti24Si48, with its lowest 30 atoms held, in a cell of 1.36 nm² by 27.5 Å, with a dipole correction. Its k-mesh is 2×2 shifted for structures and 3×3 for energies, which are extrapolated from a Gaussian smearing of 0.2 eV. Each energy had a search for lower electronic states. rev-vdW-DF2's also tested for a magnet, and the other methods have spin only where it found one. In a bond or a structure the slab's atoms are marked (s) and the layer's (l), and z is from the slab's highest atom under the layer alone. Atoms count as bonded within 1.22 times the sum of their covalent radii plus 0.1 Å, and hollows of different stacking aren't told apart. Wavenumbers are with the slab held still, so by the reduced mass the stretch of a bond to one of its atoms is too low, by up to about half where that atom is much the lighter. The layer is held still too, so the stretch of a heavy atom's bond to one of its light atoms can be several times too low. The layer serves as the surface. Its atoms stay near their places in the lowest arrangement found in which all touch the slab, and none of the slab's moves by over about 1.8 Å. Each energy is taken against that layer alone. Whatever the equation names is added to the whole layer. Whether such a layer would form, or last at a process's temperature, isn't tested here. Each reactant and product is at its lowest found, in a cell of its own with the whole layer. But Ti(N(CH3)2)2Cl2* was sought by landing the free molecule, so a lower form may lie behind a barrier. A path may pass through such a form, and the values still count from the given one.", "the_layer_alone_in_rev-vdW-DF2": {"copies_by_their_bonds": {"Si to 4 Si and 2 Ti": 6, "Si to 2 Si and 1 Ti": 6}, "contacts_of_bonding_length_between_copies": {"Si–Si": 12}, "it_rebuilds_the_face": "It moves atoms of the slab by up to about 1.2 Å."}, "search": "The learned potential PET-MAD began 18 scans and 40 guesses with the bonds half made, and refined the lowest. DFT tried 4 of its lowest paths, and a lower one may exist. Moves between sites are taken to be faster than the step.", "known_errors": ["Against 15 barriers of small molecules on Ru, Rh, Ir and NiAl, derived from measurements (three are those of functionals that match molecular beams, one of them RPBE), the mean absolute error was 0.41 eV (46% of the mean size) in rev-vdW-DF2, 0.50 (55%) in r²SCAN+rVV10, 0.35 (39%) in optB88-vdW and 0.16 (18%) in RPBE. On average rev-vdW-DF2 put the 7 from the gas 0.56 eV (77%) too low, the 5 splittings on the surface 0.29 eV (31%) too low and the 3 recombinations 0.28 eV (22%) too high. In rev-vdW-DF2, 29 differences between them of over 0.2 eV (0.87 on average) were 58% off, and 86% had the right sign. So rev-vdW-DF2 missed our pass mark (0.2 eV and 25%, with differences under 50% off and 85% right in sign). RPBE met it. Trends between faces are barely tested. No measured case had a halogen, a precursor or a large ligand, or was on Mo or a silicide.", "In all 26 whole reactions that were checked against tabulated enthalpies (of metal halides, carbonyls and RuO₄), all four methods put the way from the gaseous precursor to the film too far uphill, by a mean 1.6 to 1.9 eV a molecule (47% to 57% of the mean size). Their spread doesn't show this error, and how it's shared among the steps is unknown.", "That check is of clean faces. Among spectators only two values were checked, water's binding among O on Ru and CO's barrier to burning among O on Rh (with 0.44 of a layer, against the measured 0.5), and the mean absolute error was 0.18 eV (20% of the mean size) in rev-vdW-DF2, 0.33 (37%) in r²SCAN+rVV10, 0.18 (21%) in optB88-vdW and 0.27 (30%) in RPBE. These are too few for a pass.", "A lower arrangement may exist. A fragment that is no step's reactant has seldom had such a start.", "Of 161 random states and tops on covered faces, a search twice as long from another seed found one lower by over 0.1 eV for 29 (18%), by 1.12 eV at most, and only a higher one for 25. It found one for 1 of the 2 that had none.", "In 14 random cases with no spin in the narrower cells, VASP's r²SCAN+rVV10 gave the saddles' heights over their two ends within 0.008 eV of this program's on average (1.0% of their mean size), and 0.04 eV at worst."], "outcome": "The top is a saddle that was converged on DFT's forces, with a negative curvature along its mode. DFT relaxations from its two sides gave the structures before and after it. Those could stop at 0.05 eV/Å, so either may be a shelf and no true minimum. It's the highest point of a path of several stages, not all of which DFT followed.", "top_above_the_reactants_eV": {"covered": {"rev-vdW-DF2": 0.55, "r²SCAN+rVV10": 0.72, "optB88-vdW": 0.5, "RPBE": 0.27, "range": "0.45 eV, 88% of their mean size (0.22 eV without RPBE)"}, "clean": {"rev-vdW-DF2": 0.85, "r²SCAN+rVV10": 0.95, "optB88-vdW": 0.89, "RPBE": 0.91}}, "top_above_the_free_molecule_eV": {"covered": {"rev-vdW-DF2": -0.31, "r²SCAN+rVV10": -0.28, "optB88-vdW": -0.46, "RPBE": 1.1, "range": "1.56 eV, 290% of their mean size (0.18 eV without RPBE)", "signs": "differ, but only by RPBE's"}, "clean": {"rev-vdW-DF2": -0.88, "r²SCAN+rVV10": -0.89, "optB88-vdW": -0.94, "RPBE": 1.08}}, "rise_of_the_top_from_the_clean_face_eV": {"rev-vdW-DF2": 0.57, "r²SCAN+rVV10": 0.61, "optB88-vdW": 0.48, "RPBE": 0.02, "range": "0.59 eV, 140% of their mean size (0.13 eV without RPBE)", "signs": "too near zero to tell"}, "rates": {"about": "By transition-state theory, at kT/h over the highest in free energy of the top and the two sides, with no tunnelling, diffusion or count of equivalent paths. Where two fragments meet, a constant is per site, and is to be multiplied by both coverages. The adsorbate's atoms vibrate harmonically on a rigid slab, with imaginary modes and those under 50 cm⁻¹ raised to that, which understates the entropy of what is loosely bound. They leave out the layer's own vibrations and the entropy of its arrangements. The products apart have no energy here, so no rise to them is counted.", "°C": [200, 300, 400], "forward": {"rev-vdW-DF2_zero_point_change_to_the_top_eV": -0.06, "rev-vdW-DF2_prefactor_over_the_top_at_300_°C_per_s": "3.7e+13", "log10_rate_constant_per_s": {"rev-vdW-DF2": [8.2, 9.2, 9.9], "r²SCAN+rVV10": [6.4, 7.7, 8.7], "optB88-vdW": [8.8, 9.7, 10.3], "RPBE": [11.3, 11.7, 12.0], "range": [4.9, 4.0, 3.3], "range_without_RPBE": [2.4, 2.0, 1.6]}}, "from_the_gas": {"about": "Of an ideal gas that is trapped at every collision, and then either leaves or takes this step, on 15 sites a nm².", "collisions_per_site_and_s_at_10_Pa": [5600.0, 5100.0, 4700.0], "log10_chance_per_collision": {"rev-vdW-DF2": [-2.7, -3.1, -3.3], "r²SCAN+rVV10": [-3.0, -3.4, -3.6], "optB88-vdW": [-1.1, -1.8, -2.3], "RPBE": [-17.7, -15.5, -13.9], "range": [16.6, 13.7, 11.6], "range_without_RPBE": [1.9, 1.6, 1.3]}}}, "in_rev-vdW-DF2": {"apart": {"Ti(N(CH3)2)2Cl2*": "N to 1 Si", "Cl*": "Cl to 1 Si"}, "along_the_path": {"before": {"eV_against_the_top_on_the_structures_mesh": -0.02, "parting_Ti1–Cl21_Å": 2.44, "bonded": "Ti to 1 Si"}, "top": {"eV_against_the_top_on_the_structures_mesh": 0.0, "parting_Ti1–Cl21_Å": 2.55, "bonded": "Ti to 1 Si; Cl to 1 Si"}, "after": {"eV_against_the_top_on_the_structures_mesh": -0.47, "parting_Ti1–Cl21_Å": 4.62, "bonded": "Ti to 1 Si; Cl to 1 Si"}}, "at_the_top": {"bonds_to_the_slab_Å": {"Ti1–Si(l)": [2.73], "Cl21–Si(l)": [2.62]}, "own_bonds_Å": {"Ti1–N6": 1.87, "C2–N6": 1.45, "N6–C7": 1.45, "Ti1–N15": 1.92, "C11–N15": 1.45, "N15–C16": 1.45, "Ti1–Cl20": 2.26, "Ti1–Cl21": 2.55}, "bader_charge_e": -0.11, "bader_charges_e": {"Ti1": 1.85, "C2": 0.34, "N6": -1.08, "C7": 0.33, "C11": 0.34, "N15": -1.08, "C16": 0.32, "Cl20": -0.6, "Cl21": -0.67}, "work_function_eV": {"the_layer_alone": 5.03, "with_it": 4.71}, "wavenumbers_cm-1": "20i 25 33 37 49 55 70 84 100 113 116 133 143 147 180 186 195 207 220 261 294 329 336 360 402 548 584 927 942 1028 1040 1040 1044 1092 1095 1135 1146 1221 1240 1374 1381 1398 1402 1406 1410 1425 1429 1429 1433 1445 1449 2859 2865 2871 2884 2909 2911 2922 2931 2955 2991 3025 3041", "structure_Å": "Ti1 0.00 0.00 3.71; C2 -1.82 -0.65 5.96; H3 -2.89 -0.57 5.71; H4 -1.47 0.33 6.30; H5 -1.71 -1.37 6.79; N6 -1.06 -1.09 4.81; C7 -1.46 -2.37 4.27; H8 -1.33 -3.18 5.01; H9 -2.53 -2.35 3.95; H10 -0.86 -2.63 3.38; C11 2.05 -2.12 4.43; H12 1.15 -2.63 4.80; H13 2.77 -2.04 5.27; H14 2.52 -2.74 3.65; N15 1.73 -0.79 3.93; C16 2.93 -0.07 3.54; H17 2.69 0.91 3.12; H18 3.52 -0.64 2.80; H19 3.57 0.09 4.43; Cl20 0.46 2.06 4.53; Cl21 -2.19 0.90 2.76; Si(l) 0.30 -0.76 1.11; Si(l) -2.75 2.89 1.16"}}, "notes": ["Ti(N(CH3)2)2Cl2* is bound differently on the clean face (Ti to 2 Si and 1 Ti; N to 1 Si (×2)), so the two faces' values are of unlike states.", "Ti(N(CH3)2)2Cl2* is taken as it lands from the gas, with no full bond from its Ti to the slab. A form with one may be much lower, and may be the one in which it lands on another face.", "In RPBE the reactant lies above the free molecule at this structure, so barriers and rates from that state mean little there."], "run_times": ["a search for a fragment's layers with the learned potential PET-MAD (102 atoms): 2,171 s on 16 vCPUs (AMD EPYC).", "anneals by molecular dynamics, and relaxations with a learned potential, and not DFT (84 atoms): 143 s on one shared H100.", "relaxations with a learned potential, and not DFT (84 atoms): 1 s on one shared H100.", "rev-vdW-DF2 relaxation of a slab in our DFT code, 2 runs (84 atoms): 62 to 68 s each on 16 vCPUs (AMD EPYC).", "rev-vdW-DF2 single point on a slab in our DFT code, with a search for lower electronic states, 4 runs (84 to 105 atoms): 19 to 460 s each on 16 vCPUs (AMD EPYC, Intel Xeon).", "a search for a fragment's poses with the learned potential PET-MAD (105 atoms): 977 s on 16 vCPUs (AMD EPYC).", "a search for a step's saddles with the learned potential PET-MAD (105 atoms): 1,851 s on 16 vCPUs (AMD EPYC).", "rev-vdW-DF2 search for a saddle and its ends in our DFT code, with the learned potential PET-MAD choosing the steps (105 atoms): 1,561 s on 16 vCPUs (Intel Xeon).", "r²SCAN+rVV10 single point on a slab in our DFT code, with a search for lower electronic states, 2 runs (84 to 105 atoms): 166 to 252 s each on 16 vCPUs (AMD EPYC, Intel Xeon).", "optB88-vdW single point on a slab in our DFT code, with a search for lower electronic states, 2 runs (84 to 105 atoms): 48 to 121 s each on 16 vCPUs (AMD EPYC, Intel Xeon).", "RPBE single point on a slab in our DFT code, with a search for lower electronic states, 2 runs (84 to 105 atoms): 47 to 119 s each on 16 vCPUs (Intel Xeon).", "rev-vdW-DF2 force constants of an adsorbate by finite differences in our DFT code, 4 runs (105 atoms): 652 to 994 s each on 16 vCPUs (AMD EPYC, Intel Xeon)."]}